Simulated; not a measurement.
{"formula": "AgAuTa2S4", "space_group": "P-3m1", "property": "Mössbauer parameters", "of": {"nucleus": "197Au"}, "method": {"name": "r²SCAN", "program": "dft", "known_error": "Those of linear gold(I) were 11 to 38% too small, and those of square-planar gold(III) up to 1.9 mm/s off, most of all where the measured one is near zero."}, "notes": ["Spin–orbit coupling is left out, which can move the gradients at and beside Au and Ta. In our tests it moved some heavy elements' by next to nothing, and Bi's in Bi₂Se₃ by over half.", "The remaining notes are on the crystal's structure and ground state.", "r²SCAN puts Cu's and Ag's filled d levels too high, so such a compound's gap is typically 0.6 to 1.1 eV too narrow, and can close."], "values": {"sites": {"Au": {"isomer_shift_mm_per_s": null, "quadrupole_splitting_mm_per_s": -4.13, "Vzz_1e21_V_per_m2": -38.9, "asymmetry": 0, "Vzz_axis": "along c (towards a neighbouring S)"}}}, "structure": {"cell": {"a": 3.327, "c": 15.639}, "sites": [["Ag", "1a", 0, 0, 0], ["Au", "1b", 0, 0, 0.5], ["Ta", "2d", "1/3", "2/3", 0.2526], ["S", "2c", 0, 0, 0.1537], ["S", "2c", 0, 0, 0.3511]], "relaxed_in": "r²SCAN", "starting_structure": "a calculated one from the Open Quantum Materials Database"}, "ground_state": {"method": "r²SCAN", "program": "dft", "energy_above_hull_meV_per_atom": 27, "magnetic_order": "none"}, "notes_on_the_results": {"notes": ["The parameters are for atoms at rest. Velocities are for the γ ray of 77.3 keV. The splitting has the sign of eQVzz, for the ground level's tabulated quadrupole moment Q of +547 mb (Stone, IAEA, INDC(NDS)-0833, 2021).", "At Au the isomer shift comes out as +1.38 mm/s.", "By Löwdin's projections in the DFT code, Au's d orbitals hold 9.69 electrons, and dxy + dx²−y² − (dxz + dyz)/2 − dz² is +0.23, with z along the axis of Vzz. These counts move charge from anions to cations, so they compare only between sites with like neighbours, and to about 0.03 electron. A positive imbalance makes Vzz more positive, but uneven p orbitals, which aren't counted, often outweigh it.", "The isomer shift is against a source in Pt, from the density at the nucleus by a straight line that is fitted to the measured shifts of 12 sites. It misses those by nearly a fifth of their range, so the shift isn't given as a value."]}, "run_times": {"this_property": ["r²SCAN single point with electric field gradients (8 atoms, 3,042 k-points): 77 s on 4 vCPUs (Intel Xeon).", "r²SCAN single point with electric field gradients on a coarser k-mesh as a check (8 atoms, 1,444 k-points): 19 s on 4 vCPUs (Intel Xeon).", "r²SCAN single point (8 atoms, 900 k-points): 30 s on 4 vCPUs (Intel Xeon).", "Together these used 8.4 vCPU-minutes."]}}